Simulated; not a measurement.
{"formula": "CaSnSiS4", "space_group": "P2_1/m", "property": "electronic permittivity and Born charges", "method": {"name": "HSE06 perturbation theory, with the ions held, on the structure from r²SCAN+rVV10", "program": "dft", "known_error": "In our tests of HSE06 on 19 crystals without moments, the electronic permittivity was typically 2% from the measured one, and at worst 35% too low."}, "notes": ["The indices and the reflectance, at normal incidence, hold well below the gap and above the vibrations, and the polarisability is by Clausius and Mossotti's relation. A single permittivity is a mean over directions, and the single index and the reflectance follow from the mean electronic permittivity. The principal indices are listed lowest first, and the birefringence is their spread.", "Tensors have x along a and y in the plane of a and b, and a Born tensor is that of the atom at its site's listed position, with a row for each direction of the field. An element's sites are numbered in the structure's order.", "The values leave out spin–orbit coupling.", "The remaining notes are on the crystal's structure and ground state.", "The gap in r²SCAN+rVV10 is typically 20 to 30% too narrow, by our tests."], "caution": "Some of these results are doubtful; see the notes after them.", "structure": {"cell": {"a": 6.584, "b": 6.489, "c": 7.875, "beta": 107.93}, "sites": [["Ca", "2e", 0.2401, 0.25, 0.068], ["Sn", "2e", 0.2404, 0.25, 0.5967], ["Si", "2e", 0.7642, 0.25, 0.1938], ["S", "2e", 0.5883, 0.25, 0.3727], ["S", "2e", 0.589, 0.25, 0.9178], ["S", "4f", 0.0176, 0.0027, 0.7567]], "relaxed_in": "r²SCAN+rVV10", "starting_structure": "a calculated one from the Alexandria database"}, "values": {"electronic_permittivity": 6.16, "refractive_index": 2.48, "principal_refractive_indices": [2.304, 2.553, 2.582], "birefringence": 0.277, "reflectance_below_the_gap": 0.181, "electronic_polarisability_Å3_per_formula_unit": 24.2, "electronic_permittivity_tensor": [[5.5, 0, 0.47], [0, 6.52, 0], [0.47, 0, 6.47]], "born_charges_e": [{"site": "Ca", "mean": 2.6, "tensor": [[2.81, 0, -0.31], [0, 2.44, 0], [-0.15, 0, 2.56]]}, {"site": "Sn", "mean": 3.84, "tensor": [[2.9, 0, 0.51], [0, 4.41, 0], [0.19, 0, 4.22]]}, {"site": "Si", "mean": 2.75, "tensor": [[2.1, 0, 0.48], [0, 2.63, 0], [0.49, 0, 3.53]]}, {"site": "S1", "mean": -2.12, "tensor": [[-2.17, 0, 0.23], [0, -2.19, 0], [0.44, 0, -1.99]]}, {"site": "S2", "mean": -2.35, "tensor": [[-1.73, 0, -1.08], [0, -1.57, 0], [-0.85, 0, -3.75]]}, {"site": "S3", "mean": -2.36, "tensor": [[-1.95, -0.31, 0.09], [-0.68, -2.85, 0.33], [-0.06, 0.03, -2.28]]}]}, "ground_state": {"method": "r²SCAN+rVV10", "program": "dft", "energy_above_hull_meV_per_atom": 55, "magnetic_order": "none"}, "notes_on_the_results": {"notes": ["Light that passes straight through the layers has indices of 2.338 and 2.553, which differ by 0.215.", "The structure's stability wasn't tested in HSE06. In r²SCAN+rVV10 a vibration at Γ is imaginary, at 72i cm⁻¹."]}, "run_times": {"this_property": ["HSE06 single point (14 atoms, 18 k-points): 15 s on 16 vCPUs (Intel Xeon).", "HSE06 DFPT permittivity and Born charges with their ground state (14 atoms, 18 k-points, further k-points of its own for the field's response): 5.0 min on 16 vCPUs (Intel Xeon).", "Together these used 83 vCPU-minutes."]}}